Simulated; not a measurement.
{"property": "migration barrier of a dopant or an impurity", "host": "Cu2O", "host_structure": "cuprite", "guest": "Ta", "defect": "interstitial Ta", "charge": 3, "unpaired_electrons": 0, "choice_of_charge": "A rough first look in r²SCAN tried the charges +5, +4, +3 and +2, and set aside +5, +4 and +2, for which it had no lowest form that held its carriers. This one was taken as the only one left. It needn't be the stable one at a given Fermi level.", "definition": "The highest point of the lowest path that was found on which the guest can travel without end in at least one direction, counted from the defect's lowest form (a form is a relaxed local minimum), at a fixed charge and spin. As for diffusion in equilibrium, the path needn't pass through that form, though a guest that starts there has to get out of it first. The guest may take a host atom's site while that atom stays beside it (within 3.3 Å for the lowest form, unless the path has a lower one, and about 4.7 Å on the way, or 0.3 Å more in the larger cell). It leaves out the energy to form the defect, and any trapping at others.", "method": "Plane-wave PAW DFT in our DFT code, on the host's r²SCAN lattice, with the supercell fixed and all atoms free. Forms were relaxed from many starts and joined by climbing-image elastic bands, in r²SCAN at 420 eV, in 96 sites with one mean-value k-point. The search then went on from its low forms and hops in 192 sites with one mean-value k-point. In all it took 228 relaxations and 287 bands in r²SCAN. r²SCAN's barrier is from single points on the deciding structures, at 520 eV with 2×2×2 k-points. HSE06's adds to each of those the change from r²SCAN to HSE06 in the 96-site cell, where both relaxed the forms and the bands. HSE06 had no search of its own. The barrier has no spin polarisation. Single points at 420 eV, with the searches' k-points, then tested the lowest form and the highest saddle against r²SCAN's triplet and, if that lay under 2.5 eV above, against a start with opposite spins. Warnings about magnetism can come from those. A charged cell has a uniform background, and no correction, which would nearly cancel in a barrier. There is no zero-point, thermal, spin–orbit or added dispersion term.", "known_errors": "Against measured barriers of interstitials, r²SCAN missed 13 in covalent semiconductors, mostly silicon, by 0.11 eV on average (at worst 0.75 too low); 5 of H, Li and He in TiO₂, SnO₂ and In₂O₃ by 0.42 eV on average (at worst 1.15 too low); and 10 loosely measured ones, most in nitrides, by 0.43 eV on average (at worst 1.15 too low). HSE06 did about as well. None was of a halogen or in HfO₂, ZrO₂ or Al₂O₃, and a measured barrier can include trapping or be along a harder direction. The search can miss a lower form or path. A second one, with other random starts and twice the effort, moved 3 of 97 barriers by over 0.1 eV. VASP, on the same structures, came within 0.02 eV of 18 r²SCAN barriers of closed-shell defects in hosts with a gap, on average, and 0.11 at worst.", "doubts": ["Some of these results are doubtful; see the notes after them."], "migration_barrier_eV": {"r2SCAN": null, "HSE06": null}, "why_null": {"r2SCAN": "In r²SCAN, at the saddle, holes have spread into the host's valence band, so the defect doesn't hold this charge there.", "HSE06": "In the smaller cell the highest point of its hop was an end that had to be held in place, so HSE06's change wasn't taken at a saddle. The lowest form slid away in the smaller cell, where HSE06's change is taken."}, "path": {"about": "Structures and energies here are r²SCAN's as relaxed, before the final single points, and energies count from form A. A letter stands for all of a form's copies by symmetry, and a hop may be taken either way. Up to five of the lowest forms are listed, with those on the path. Other atoms than those named may lie well off their sites.", "forms": {"A": {"r2SCAN_energy_eV": 0.0, "is": "Ta between the sites, with a displaced O atom 1.9 Å from it, and a host atom on another element's site. Nearest to the guest are 5 O at 1.86 to 2.15 Å."}, "B": {"r2SCAN_energy_eV": 0.01, "is": "Ta between the sites, with a displaced Cu atom 4.4 Å from it. Nearest to the guest are 5 O at 1.86 to 2.00 Å."}, "C": {"r2SCAN_energy_eV": 0.04, "is": "Ta between the sites. Nearest to the guest are 5 O at 1.90 to 2.00 Å."}, "D": {"r2SCAN_energy_eV": 0.1, "is": "Ta between the sites, with a displaced Cu atom 4.8 Å from it. Nearest to the guest are 5 O at 1.86 to 2.15 Å."}, "E": {"r2SCAN_energy_eV": 0.19, "is": "Ta between the sites, with a displaced O atom 1.9 Å from it, and a host atom on another element's site. Nearest to the guest are 5 O at 1.83 to 2.04 Å."}, "F": {"r2SCAN_energy_eV": 0.22, "is": "Ta between the sites, with a displaced O atom 1.8 Å from it, and a host atom on another element's site. Nearest to the guest are 5 O at 1.84 to 2.05 Å."}, "G": {"r2SCAN_energy_eV": 0.27, "is": "Ta between the sites, with a displaced Cu atom 3.4 Å from it. Nearest to the guest are 4 O at 1.80 to 1.96 Å."}, "H": {"r2SCAN_energy_eV": 0.3, "is": "Ta between the sites, with a displaced O atom 1.9 Å from it, and a host atom on another element's site. Nearest to the guest are 5 O at 1.83 to 2.07 Å."}, "I": {"r2SCAN_energy_eV": 0.37, "is": "Ta between the sites. Nearest to the guest are 5 O at 1.83 to 2.07 Å."}, "J": {"r2SCAN_energy_eV": 0.38, "is": "Ta between the sites, with a displaced Cu atom 3.1 Å from it. Nearest to the guest are 4 O at 1.84 to 2.02 Å and 1 O at 2.27 Å."}, "K": {"r2SCAN_energy_eV": 0.39, "is": "Ta between the sites, with a displaced Cu atom 2.8 Å from it. Nearest to the guest are 4 O at 1.82 to 1.99 Å."}, "L": {"r2SCAN_energy_eV": 0.39, "is": "Ta between the sites, with a displaced Cu atom 4.6 Å from it. Nearest to the guest are 4 O at 1.84 to 1.94 Å and 1 O at 2.28 Å."}, "M": {"r2SCAN_energy_eV": 0.39, "is": "Ta between the sites, with a displaced Cu atom 3.0 Å from it. Nearest to the guest are 4 O at 1.83 to 2.02 Å and 1 O at 2.25 Å."}, "N": {"r2SCAN_energy_eV": 0.42, "is": "Ta between the sites. Nearest to the guest are 4 O at 1.82 to 1.95 Å."}, "O": {"r2SCAN_energy_eV": 0.42, "is": "Ta between the sites, with a displaced Cu atom 4.7 Å from it. Nearest to the guest are 4 O at 1.81 to 1.96 Å."}, "P": {"r2SCAN_energy_eV": 0.42, "is": "Ta between the sites, with a displaced Cu atom 4.1 Å from it. Nearest to the guest are 4 O at 1.81 to 1.98 Å."}}, "hops": [{"hop": 1, "between": ["E", "C"], "largest_moves": "Cu by 2.3 Å, O by 1.1 Å and Cu by 1.0 Å", "r2SCAN_energies_along_it_eV": [0.19, 0.25, 0.34, 0.4, 0.39, 0.32, 0.25, 0.19, 0.11, 0.04]}, {"hop": 2, "between": ["B", "E"], "largest_moves": "O by 1.3 Å", "r2SCAN_energies_along_it_eV": [0.01, 0.11, 0.16, 0.27, 0.21, 0.19]}, {"hop": 3, "between": ["D", "B"], "largest_moves": "Cu by 1.0 Å", "r2SCAN_energies_along_it_eV": [0.1, 0.15, 0.21, 0.17, 0.09, 0.07, 0.01, 0.05, 0.01]}, {"hop": 4, "between": ["P", "D"], "largest_moves": "Cu by 2.5 Å and Cu by 1.4 Å", "r2SCAN_energies_along_it_eV": [0.42, 0.46, 0.5, 0.51, 0.46, 0.26, 0.17, 0.14, 0.12, 0.1]}, {"hop": 5, "between": ["P", "O"], "largest_moves": "Cu by 0.9 Å, Cu by 0.9 Å and O by 0.8 Å", "r2SCAN_energies_along_it_eV": [0.42, 0.49, 0.55, 0.6, 0.6, 0.49, 0.42]}, {"hop": 6, "between": ["L", "O"], "largest_moves": "O by 0.8 Å", "r2SCAN_energies_along_it_eV": [0.39, 0.43, 0.5, 0.45, 0.42]}, {"hop": 7, "between": ["G", "L"], "largest_moves": "Cu by 1.3 Å, O by 1.2 Å and Ta by 0.7 Å", "r2SCAN_energies_along_it_eV": [0.27, 0.3, 0.42, 0.51, 0.46, 0.46, 0.49, 0.47, 0.43, 0.39]}, {"hop": 8, "between": ["G", "N"], "largest_moves": "Cu by 1.3 Å, Cu by 1.2 Å, Cu by 1.1 Å and Ta by 0.5 Å", "r2SCAN_energies_along_it_eV": [0.27, 0.31, 0.48, 0.56, 0.51, 0.47, 0.42]}, {"hop": 9, "between": ["A", "B"], "largest_moves": "Cu by 0.9 Å and O by 0.8 Å", "r2SCAN_energies_along_it_eV": [0.0, 0.16, 0.12, 0.1, 0.01]}, {"hop": 10, "between": ["A", "M"], "largest_moves": "Cu by 1.5 Å and Cu by 1.1 Å", "r2SCAN_energies_along_it_eV": [0.0, 0.09, 0.2, 0.32, 0.44, 0.39]}, {"hop": 11, "between": ["M", "K"], "largest_moves": "Cu by 0.9 Å, Cu by 0.9 Å and Ta by 0.5 Å", "r2SCAN_energies_along_it_eV": [0.39, 0.37, 0.39, 0.44, 0.38, 0.35]}, {"hop": 12, "between": ["K", "I"], "largest_moves": "O by 1.4 Å", "r2SCAN_energies_along_it_eV": [0.39, 0.42, 0.56, 0.67, 0.58, 0.53, 0.43, 0.37], "is_the_highest": true}, {"hop": 13, "between": ["I", "C"], "largest_moves": "O by 1.8 Å", "r2SCAN_energies_along_it_eV": [0.37, 0.4, 0.53, 0.5, 0.44, 0.22, 0.12, 0.04]}], "a_sequence_of_hops_that_repeats": [1, 2, 3, 4, 5, 6, 7, 8, 8, 7, 6, 5, 4, 3, 9, 10, 11, 12, 13, 1, 2, 9, 10, 11, 12, 13], "at_the_highest_saddle": "Nearest to the guest are 4 O at 1.82 to 2.00 Å."}, "r2SCAN_as_relaxed_by_sites_in_the_supercell_eV": {"96": 0.67, "192": 0.67, "96, for the larger cell's form and saddle": 0.72}, "structures": {"about": "The cells are the host's r²SCAN ones. The atoms are those within 4.5 Å of the guest, in Å from it, as r²SCAN relaxed them. The saddle needn't lie beside the lowest form.", "space_group": "Pn-3m (224)", "conventional_cell_ang": [[4.246, 0.0, 0.0], [0.0, 4.246, 0.0], [0.0, 0.0, 4.246]], "supercell_ang": [[8.491, 8.491, 8.491], [-8.491, 8.491, -8.491], [-8.491, 8.491, 8.491]], "lowest_form": ["Ta 0.00 0.00 0.00", "O 1.56 0.96 -0.36", "O -0.99 1.54 0.39", "O -0.40 -0.57 1.83", "O -0.89 -0.25 -1.77", "O 1.06 -1.86 -0.13", "Cu -2.27 -1.33 -1.07", "Cu -0.21 -2.71 1.26", "Cu 2.33 1.50 1.36", "Cu 0.31 0.71 3.02", "Cu 2.48 -1.42 -1.32", "Cu -0.99 2.91 -0.84", "Cu -2.84 1.47 0.90", "Cu 0.07 -1.17 -3.12", "Cu 0.19 -3.22 -1.14", "Cu 2.17 2.63 -0.96", "Cu -1.94 0.91 -2.88", "Cu 0.68 3.39 1.08", "Cu -1.74 -1.26 2.95", "O 3.25 -0.11 2.05", "Cu 2.24 -3.03 0.87", "O -3.39 -2.24 0.06", "Cu 2.28 -1.20 3.17", "Cu 2.35 0.84 -3.27", "O 3.51 -0.20 -2.29", "Cu -2.47 -3.47 1.13", "Cu 0.12 3.08 -3.21"], "highest_saddle": ["Ta 0.00 0.00 0.00", "O 1.76 0.35 -0.32", "O 0.15 -1.81 0.20", "O -0.19 0.35 1.94", "O -0.55 -0.02 -1.93", "Cu -2.03 -1.15 -1.30", "O -1.92 2.01 -0.18", "Cu -1.98 1.18 1.60", "Cu 1.87 -1.79 1.20", "Cu 1.63 2.17 -1.03", "Cu 0.67 -0.88 -3.09", "O -2.68 -2.08 0.21", "Cu -1.18 -0.76 3.12", "Cu 0.91 1.34 3.07", "Cu -0.91 3.25 -1.09", "Cu 1.48 -3.13 -0.93", "Cu -1.28 1.18 -3.14", "Cu 3.22 -1.33 -0.92", "Cu -1.43 -3.11 1.19", "Cu -3.33 1.21 -1.13", "Cu 3.13 1.88 0.95", "Cu -3.61 -0.87 1.23", "Cu 1.43 3.62 0.92", "Cu 3.01 -0.73 3.08", "O 3.92 0.38 1.93", "O -0.01 -3.93 -1.97", "Cu -1.16 -2.96 -3.03", "Cu 3.00 1.19 -3.06", "Cu 0.96 -2.95 3.21"]}, "notes_on_the_results": {"doubts": ["The search reached its limit of time before it had tried every likely hop, so a lower path is likelier than usual.", "The program warned of excitonic_instability at the lowest form or on the highest hop, so an electronic state may not be the lowest.", "The lowest form's or the saddle's largest moves, in the smaller cell and then in HSE06, add up to over 0.8 Å, so HSE06's value is less sure."]}, "warnings_in_any_run_including_those_set_aside": {"cutoff_below_recommended": "The cutoff of 420 eV is below the recommended 500 eV.", "lost_moment": "An atom or the cell lost its initial magnetic moment.", "changed_spin": "The magnetic moment of an atom or the cell changed by 0.0 Bohr magnetons between two SCF runs.", "neb_end_point": "The last end point has a residual force of 0.981 eV/Å, so the barrier from this end point is underestimated.", "barrier_in_doubt": "The path is highest at an end point, so it has no barrier, to the accuracy of force_tolerance.", "changed_orbitals": "An atom's p, d or f electrons moved to other orbitals or atoms between two SCF runs.", "excitonic_instability": "At image 3: This calculation may have missed a lower-energy state that has a band gap or unpaired electrons.", "gap_may_close": "At image 3: The band gap may be spurious or overestimated because this calculation uses exact exchange with too few k-points.", "changed_order": "The magnetic order differs from the initial order or from that of an earlier SCF run.", "no_starting_moments": "The calculation may have missed a lower-energy magnetic state."}, "run_times": ["a first look at one charge, with several r²SCAN relaxations side by side, in our DFT code (97 atoms): 1,096 s on 16 vCPUs (AMD EPYC).", "a stretch of the search, which is many r²SCAN relaxations and elastic bands, in our DFT code, 22 runs (97 to 193 atoms): 556 to 8,935 s each on 16 vCPUs (AMD EPYC).", "r²SCAN single point, in our DFT code, 2 runs (97 atoms): 35 to 43 s each on 16 vCPUs (AMD EPYC).", "r²SCAN single point, at the higher cutoff and on the finer mesh, in our DFT code, 7 runs (193 atoms): 259 to 389 s each on 16 vCPUs (AMD EPYC).", "relaxations in r²SCAN and then in HSE06, in our DFT code, 3 runs (97 atoms): 224 to 262 s each on 16 vCPUs (AMD EPYC).", "elastic bands in r²SCAN and then in HSE06, with their ends' relaxations, in our DFT code, 4 runs (97 atoms): 906 to 3,152 s each on 16 vCPUs (AMD EPYC, Intel Xeon).", "HSE06 single point, in our DFT code (97 atoms): 158 s on 16 vCPUs (AMD EPYC).", "r²SCAN single points that test a closed shell against spin-polarised states, in our DFT code (193 atoms): 921 s on 16 vCPUs (AMD EPYC).", "r²SCAN and HSE06 single points that test a closed shell against spin-polarised states, in our DFT code, 2 runs (97 atoms): 937 to 1,131 s each on 16 vCPUs (AMD EPYC)."]}